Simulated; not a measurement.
{"material": "amorphous B₀.₆Hf₀.₄O₁.₇ on GaN", "family": "amorphous insulators on GaN and silicon carbide", "design": {"channel": "GaN", "host": "B", "guest": "Hf", "share": 0.4, "nitrogen": 0}, "what": "one cell of amorphous B₀.₆Hf₀.₄O₁.₇", "formula": "Hf17B26O73", "method": "Quenched from the melt with the learned potential PET-MAD, which also gave the vibrations, and relaxed with its cell in r²SCAN (our DFT code). The gap with vibrations is from one snapshot, so its difference from the gap at rest is noisy. A gap is at Γ. It passes over one filled level for every 20 anions, and up to as many empty ones that are spread over fewer than ten atoms. The optical permittivity is from r²SCAN in VASP.", "check_against_measurements": {"summary": "Barriers for holes were compared with 18 photoemission values from three groups, mostly of simple oxides on GaN. A change of insulator within one group's values was 0.63 eV off, against 1.03 eV for predicting no change, but among the metal oxides alone it was hardly better than predicting no change. Barriers for electrons failed the same check (1.6 eV off, no better than no change), and oxynitrides, the interface's own dipole and the other properties are unchecked.", "properties": {"barrier for holes": {"bar": "missed, with an error in a change of 0.63 eV, where 0.5 was allowed and predicting no change gives 1.03", "least_change_taken_as_resolved": "0.65 eV"}}, "failed": {"barrier for electrons": "an error in a change of 1.63 eV, against a bar of 0.50 and 1.60 for predicting no change"}}, "known_limit": "Against 12 measured cases on GaN and SiC, ten of this method's conduction edges were within about 0.8 eV, as often high as low. MgO's was about 3 eV too low, and that of an oxide of Al and Ti 1.5 eV too high. So a change in the barrier for electrons between insulators was no better than predicting none.", "caveats": ["By our own rule, a cell is partly crystallised if its cations' strongest Bragg peak is over half a perfect crystal's. Glassy ones have 0.15 to 0.4 of it, and some lie between.", "The hybrid's gaps of these glasses can miss those of real films by about 2 eV either way. Silica's is 9.9 eV against a measured 8.9 (Afanas'ev and Stesmans, 2000), and MgO's barriers on GaN are 2.3 eV for holes and 0.1 for electrons, against a measured 1.2 and 2.8 (Supardan and colleagues, 2019)."], "quench_ps": 14.7, "partly_crystallised": false, "density_g_cm3": 5.011, "optical_permittivity_zz": 2.933, "gap_ev": {"r2scan": 5.299, "hse06": 6.095, "dielectric_dependent_pbe0": 7.792, "dielectric_dependent_pbe0_with_vibrations": 7.829}, "cations": {"B": {"anions_around": 3.038, "median_bond_angstrom": 1.369}, "Hf": {"anions_around": 6.412, "median_bond_angstrom": 2.122}}, "largest_force_left_ev_angstrom": 0.025, "structure_from_learned_potential": {"lattice_angstrom": [[11.393, 0.0, 0.0], [0.0, 11.393, 0.0], [0.0, 0.0, 11.393]], "sites_fractional": [["O", 0.6579, 0.002, 0.1142], ["O", 0.2154, 0.6005, 0.5101], ["O", 0.4141, 0.8942, 0.8709], ["O", 0.5048, 0.1605, 0.0997], ["O", 0.2568, 0.5311, 0.1284], ["O", 0.7882, 0.6776, 0.7012], ["O", 0.8454, 0.197, 0.8424], ["Hf", 0.835, 0.6297, 0.8704], ["O", 0.9485, 0.5443, 0.5539], ["O", 0.8505, 0.3374, 0.9938], ["O", 0.6767, 0.3903, 0.8283], ["O", 0.1815, 0.9137, 0.2229], ["O", 0.5011, 0.2806, 0.713], ["O", 0.5995, 0.8281, 0.0361], ["B", 0.9952, 0.2408, 0.4417], ["O", 0.1413, 0.0589, 0.6788], ["Hf", 0.6611, 0.2165, 0.7892], ["B", 0.3583, 0.5705, 0.0808], ["O", 0.9979, 0.7365, 0.4411], ["O", 0.1582, 0.8658, 0.8622], ["O", 0.8632, 0.6574, 0.3036], ["Hf", 0.8109, 0.3549, 0.315], ["Hf", 0.9086, 0.6809, 0.1321], ["B", 0.9837, 0.413, 0.7678], ["Hf", 0.5007, 0.9955, 0.0011], ["O", 0.084, 0.0104, 0.0709], ["B", 0.4254, 0.996, 0.5796], ["O", 0.902, 0.0422, 0.6826], ["O", 0.7186, 0.8277, 0.2171], ["B", 0.4273, 0.2503, 0.095], ["B", 0.2285, 0.5443, 0.6141], ["B", 0.8807, 0.2304, 0.9546], ["O", 0.3635, 0.7944, 0.4004], ["O", 0.9604, 0.5265, 0.7886], ["Hf", 0.9922, 0.6914, 0.6431], ["O", 0.3723, 0.6932, 0.0597], ["B", 0.185, 0.9955, 0.3142], ["O", 0.8909, 0.5353, 0.0154], ["O", 0.9418, 0.3626, 0.6602], ["O", 0.9254, 0.9946, 0.4225], ["Hf", 0.3668, 0.79, 0.2086], ["O", 0.9418, 0.1538, 0.0256], ["B", 0.4465, 0.8698, 0.7593], ["O", 0.3855, 0.2999, 0.1945], ["O", 0.305, 0.2687, 0.3795], ["B", 0.6074, 0.4846, 0.8439], ["O", 0.2164, 0.6861, 0.2629], ["O", 0.4898, 0.9194, 0.5105], ["O", 0.0046, 0.8302, 0.1458], ["Hf", 0.2394, 0.0067, 0.816], ["B", 0.3984, 0.2551, 0.3059], ["B", 0.8846, 0.4264, 0.0661], ["B", 0.8527, 0.0771, 0.3801], ["O", 0.9154, 0.856, 0.6206], ["O", 0.381, 0.2832, 0.9855], ["O", 0.4942, 0.4958, 0.8134], ["O", 0.9913, 0.7475, 0.8139], ["Hf", 0.366, 0.3842, 0.7757], ["O", 0.0448, 0.331, 0.8262], ["O", 0.0996, 0.2687, 0.3801], ["B", 0.8409, 0.9429, 0.6623], ["B", 0.3327, 0.1931, 0.9213], ["O", 0.5597, 0.7349, 0.4645], ["O", 0.5283, 0.4215, 0.5038], ["O", 0.9008, 0.4179, 0.1831], ["O", 0.419, 0.1087, 0.5594], ["B", 0.0829, 0.9155, 0.1428], ["B", 0.1897, 0.5762, 0.8319], ["O", 0.6887, 0.5001, 0.3731], ["O", 0.3294, 0.0796, 0.961], ["O", 0.9354, 0.3623, 0.4567], ["O", 0.7818, 0.7396, 0.4638], ["O", 0.2524, 0.4853, 0.8656], ["Hf", 0.5725, 0.6452, 0.0548], ["O", 0.5838, 0.0931, 0.8804], ["B", 0.1009, 0.7622, 0.8625], ["O", 0.1295, 0.8107, 0.5969], ["Hf", 0.1818, 0.7509, 0.4342], ["O", 0.6584, 0.585, 0.9018], ["O", 0.0814, 0.0948, 0.8824], ["Hf", 0.0412, 0.975, 0.5537], ["O", 0.0169, 0.1754, 0.5455], ["O", 0.5263, 0.7945, 0.7176], ["O", 0.0614, 0.5994, 0.1538], ["Hf", 0.0045, 0.1824, 0.7301], ["O", 0.7181, 0.2646, 0.2022], ["Hf", 0.6741, 0.68, 0.3141], ["O", 0.5156, 0.7007, 0.2334], ["O", 0.4202, 0.9388, 0.1541], ["B", 0.9413, 0.4284, 0.5569], ["O", 0.676, 0.1732, 0.626], ["B", 0.468, 0.8131, 0.4589], ["O", 0.7383, 0.0596, 0.3522], ["O", 0.2911, 0.2143, 0.8126], ["O", 0.6834, 0.3097, 0.44], ["O", 0.4597, 0.5103, 0.065], ["O", 0.7243, 0.927, 0.665], ["B", 0.0331, 0.0838, 0.9921], ["B", 0.1999, 0.216, 0.3544], ["Hf", 0.5399, 0.2402, 0.5446], ["B", 0.8863, 0.7138, 0.4061], ["O", 0.8992, 0.1917, 0.3634], ["B", 0.6668, 0.8811, 0.1256], ["O", 0.1703, 0.9467, 0.4238], ["O", 0.3753, 0.9444, 0.6823], ["Hf", 0.6703, 0.7722, 0.6161], ["O", 0.7071, 0.6045, 0.1522], ["O", 0.4984, 0.2013, 0.3457], ["O", 0.2934, 0.4481, 0.6328], ["Hf", 0.6285, 0.1307, 0.239], ["B", 0.1738, 0.6036, 0.1796], ["O", 0.2038, 0.1095, 0.2934], ["O", 0.1631, 0.5962, 0.7079], ["B", 0.6272, 0.4191, 0.4414], ["O", 0.8347, 0.7499, 0.9877], ["O", 0.157, 0.6645, 0.9057]]}, "structure_after_r2scan": {"lattice_angstrom": [[11.183, 0.166, -0.013], [0.166, 11.409, 0.324], [-0.013, 0.324, 11.657]], "sites_fractional": [["O", 0.6581, 0.9951, 0.1199], ["O", 0.2233, 0.62, 0.5086], ["O", 0.4252, 0.8959, 0.8674], ["O", 0.5058, 0.1575, 0.0935], ["O", 0.2616, 0.5356, 0.142], ["O", 0.7877, 0.6805, 0.7018], ["O", 0.8496, 0.1983, 0.8515], ["Hf", 0.8393, 0.6312, 0.8715], ["O", 0.945, 0.5486, 0.5524], ["O", 0.8696, 0.3411, 0.9895], ["O", 0.6779, 0.3881, 0.8392], ["O", 0.1401, 0.9169, 0.2596], ["O", 0.5065, 0.2858, 0.7093], ["O", 0.6035, 0.8256, 0.0416], ["B", 0.9853, 0.2507, 0.453], ["O", 0.1432, 0.0646, 0.6811], ["Hf", 0.6648, 0.2206, 0.7928], ["B", 0.3646, 0.5696, 0.0912], ["O", 0.9994, 0.7376, 0.4362], ["O", 0.1595, 0.8636, 0.8506], ["O", 0.8695, 0.6413, 0.3104], ["Hf", 0.809, 0.3593, 0.3044], ["Hf", 0.899, 0.6827, 0.1342], ["B", 0.9831, 0.4116, 0.7638], ["Hf", 0.5036, 0.9934, 0.001], ["O", 0.0933, 0.9955, 0.072], ["B", 0.4272, 0.9927, 0.5797], ["O", 0.9053, 0.0297, 0.7009], ["O", 0.7359, 0.813, 0.2099], ["B", 0.4183, 0.2424, 0.0869], ["B", 0.234, 0.5585, 0.6107], ["B", 0.8915, 0.2313, 0.9579], ["O", 0.3663, 0.8028, 0.3903], ["O", 0.9615, 0.5244, 0.7869], ["Hf", 0.9866, 0.693, 0.6379], ["O", 0.3792, 0.6912, 0.0625], ["B", 0.1609, 0.0087, 0.3306], ["O", 0.8995, 0.5373, 0.0171], ["O", 0.9318, 0.3671, 0.6621], ["O", 0.9431, 0.0039, 0.4198], ["Hf", 0.3715, 0.7837, 0.2071], ["O", 0.9519, 0.1496, 0.0292], ["B", 0.4536, 0.8677, 0.7588], ["O", 0.3665, 0.2818, 0.1824], ["O", 0.3009, 0.2528, 0.3713], ["B", 0.607, 0.483, 0.8552], ["O", 0.2156, 0.6951, 0.2609], ["O", 0.4862, 0.916, 0.5101], ["O", 0.9835, 0.8354, 0.1551], ["Hf", 0.2443, 0.0057, 0.8156], ["B", 0.39, 0.2386, 0.2937], ["B", 0.8991, 0.4244, 0.0638], ["B", 0.8635, 0.0846, 0.3755], ["O", 0.9001, 0.86, 0.6082], ["O", 0.374, 0.2795, 0.9773], ["O", 0.4904, 0.4938, 0.827], ["O", 0.9896, 0.7494, 0.8036], ["Hf", 0.3674, 0.3857, 0.7761], ["O", 0.0495, 0.3249, 0.8171], ["O", 0.0986, 0.2814, 0.4074], ["B", 0.8343, 0.9452, 0.6652], ["B", 0.3312, 0.1905, 0.9147], ["O", 0.5631, 0.7373, 0.4617], ["O", 0.5228, 0.4141, 0.495], ["O", 0.9151, 0.4065, 0.1785], ["O", 0.4316, 0.107, 0.5619], ["B", 0.0651, 0.9158, 0.1589], ["B", 0.1853, 0.5733, 0.8232], ["O", 0.6842, 0.4945, 0.3695], ["O", 0.3301, 0.0764, 0.9577], ["O", 0.918, 0.3691, 0.4619], ["O", 0.7839, 0.7316, 0.4605], ["O", 0.2411, 0.4748, 0.8582], ["Hf", 0.581, 0.6404, 0.0585], ["O", 0.5876, 0.0953, 0.8834], ["B", 0.1018, 0.7618, 0.8511], ["O", 0.1215, 0.8139, 0.5919], ["Hf", 0.1777, 0.7704, 0.4271], ["O", 0.6598, 0.5807, 0.908], ["O", 0.0869, 0.0899, 0.8856], ["Hf", 0.0404, 0.9805, 0.5636], ["O", 0.9951, 0.1776, 0.5549], ["O", 0.5331, 0.791, 0.7172], ["O", 0.0613, 0.6082, 0.1564], ["Hf", 0.9999, 0.1803, 0.7331], ["O", 0.7166, 0.2736, 0.1944], ["Hf", 0.6783, 0.6727, 0.3199], ["O", 0.5237, 0.6961, 0.2338], ["O", 0.4076, 0.9347, 0.1443], ["B", 0.9303, 0.4333, 0.5576], ["O", 0.6926, 0.1852, 0.6334], ["B", 0.4677, 0.8154, 0.4539], ["O", 0.7513, 0.0615, 0.3417], ["O", 0.2947, 0.2135, 0.8054], ["O", 0.6756, 0.2984, 0.4237], ["O", 0.4682, 0.5062, 0.0788], ["O", 0.7145, 0.9366, 0.6649], ["B", 0.0424, 0.0763, 0.9952], ["B", 0.1856, 0.2202, 0.3587], ["Hf", 0.5475, 0.2375, 0.5493], ["B", 0.8904, 0.7029, 0.4048], ["O", 0.9016, 0.2024, 0.3643], ["B", 0.6738, 0.8746, 0.1261], ["O", 0.1821, 0.9648, 0.4418], ["O", 0.376, 0.9416, 0.6811], ["Hf", 0.6755, 0.7816, 0.6097], ["O", 0.7174, 0.5965, 0.1583], ["O", 0.4962, 0.1875, 0.3299], ["O", 0.3047, 0.4628, 0.6329], ["Hf", 0.6334, 0.1338, 0.23], ["B", 0.1749, 0.6111, 0.1855], ["O", 0.1636, 0.122, 0.2952], ["O", 0.1607, 0.6016, 0.7011], ["B", 0.6205, 0.409, 0.4308], ["O", 0.8317, 0.7489, 0.9823], ["O", 0.1596, 0.661, 0.8942]]}, "run_times": ["r²SCAN and HSE06 on the channel's crystal in our DFT code (4 atoms): 11 s on 16 vCPUs (Intel Xeon).", "melt, quench and vibrations of the glass with PET-MAD, 6 runs (116 atoms): 936 to 1,379 s each on 4 vCPUs (Intel Xeon).", "r²SCAN relaxation of the glass in our DFT code, 6 runs (116 atoms): 225 to 926 s each on 16 vCPUs (AMD EPYC).", "levels of the glass in our DFT code, once with HSE06 and twice with dielectric-dependent PBE0, 6 runs (116 atoms): 407 to 708 s each on 16 vCPUs (AMD EPYC, Intel Xeon).", "melt and quench of the insulator on the channel with PET-MAD, 10 runs (293 atoms): 593 to 2,355 s each on 16 vCPUs (AMD EPYC, Intel Xeon).", "r²SCAN relaxation of the stack in our DFT code, 10 runs (383 atoms): 440 to 1,163 s each on 16 vCPUs (AMD EPYC, Intel Xeon)."]}